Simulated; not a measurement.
{"formula": "C6H12ClCuNO5", "space_group": "Cc", "property": "orbital make-up of the electronic states", "method": {"name": "r²SCAN+rVV10, with Löwdin's projections of the states", "program": "our DFT code", "known_error": "In our tests on 61 crystals, our DFT code and VASP agreed within 0.05 eV on a centre and 1 point on a share nine times in ten, but another choice of orbitals often changes a share by 10 to 60% of itself, and typically moves a centre by 0.1 eV, or by 0.3 for an early metal's d and 0.7 for a metal's p."}, "notes": ["Our DFT code projects the states on free atoms' orbitals, made orthogonal by Löwdin's method, and our own script averages over energy, so counts and shares are approximate.", "A shell's centre is the mean energy of the middle 80% of its filled states, over all its element's atoms, and its marks are the means around their 10% and 90% points. Its count includes its share of the bonds, so a formally empty shell has one too.", "What a shell has below the lowest energy that is counted, as in the 2s bands of N, O and F, is left out, so its count can be short.", "Energies are from the valence-band top, and states are counted down to −12 eV. A shell may have gaps between its marks, so its centre is a mean and needn't be a level. Weight in a distant band can pull a mark far out, and the centre too.", "The shares of the highest filled and the lowest empty state are means over any states that are degenerate with them. Those within 0.3 eV can differ, since a flatter band nearby can outweigh that state.", "The rest of the states lies in shells that aren't named, such as most elements' outer s, or in no orbital, as between the atoms. Most metals' empty p shells aren't projected on, so their neighbours' counts and shares take in part of that weight.", "The remaining notes are on the crystal's structure and ground state.", "r²SCAN binds monovalent Cu in oxides too weakly against divalent Cu and the metal, by about 0.1 eV for each Cu atom in our test against measurement. So it makes Cu₂O unstable against CuO and Cu, though the real one is stable. r²SCAN binds monovalent Cu in halides too weakly against divalent Cu and the metal, by 0.3 to 0.5 eV for each Cu atom in our tests against measurement. So it makes the real CuCl, CuBr and CuI unstable, and halides with less Cu too stable.", "Without a U, the gap in r²SCAN+rVV10 of a compound with moments on an open d shell can be several times too narrow.", "r²SCAN+rVV10 can choose the wrong magnetic order, or give one to a crystal that really has none."], "caution": "The crystal's structure or ground state is in some doubt; see the notes after the results.", "values": {"filled_shells": {"N 2p": {"electrons_per_atom": 3.7, "centre_eV": -5.66, "lower_mark_eV": -9.4, "upper_mark_eV": -1.6}, "H 1s": {"electrons_per_atom": 0.6, "centre_eV": -5.71, "lower_mark_eV": -9.1, "upper_mark_eV": -2.1}, "Cu 3d": {"electrons_per_atom": 9.3, "centre_eV": -1.97, "lower_mark_eV": -4.0, "upper_mark_eV": -0.5}, "C 2p": {"electrons_per_atom": 2.5, "centre_eV": -5.7, "lower_mark_eV": -8.6, "upper_mark_eV": -2.4}, "O 2p": {"electrons_per_atom": 4.7, "centre_eV": -4.22, "lower_mark_eV": -8.3, "upper_mark_eV": -1.2}, "Cl 3p": {"electrons_per_atom": 5.6, "centre_eV": -1.93, "lower_mark_eV": -3.7, "upper_mark_eV": -0.5}}, "shares_within_0.3_eV_of_the_valence_band_top_percent": {"Cu 3d": 44, "Cl 3p": 24, "O 2p": 16, "N 2p": 8, "C 2p": 2, "H 1s": 1, "the rest": 5}, "shares_within_0.3_eV_of_the_conduction_band_bottom_percent": {"Cu 3d": 59, "O 2p": 13, "Cl 3p": 9, "N 2p": 9, "C 2p": 2, "H 1s": 1, "the rest": 6}, "shares_of_the_highest_filled_state_percent": {"Cu 3d": 29, "Cl 3p": 28, "O 2p": 21, "N 2p": 13, "C 2p": 3, "H 1s": 1, "the rest": 5}, "shares_of_the_lowest_empty_state_percent": {"Cu 3d": 61, "O 2p": 14, "N 2p": 9, "Cl 3p": 7, "C 2p": 2, "H 1s": 1, "the rest": 6}, "other_spins_edge_below_the_valence_band_top_eV": 0.09, "other_spins_edge_above_the_conduction_band_bottom_eV": 3.05, "top_and_bottom_have_opposite_spins": true}, "structure": {"cell": {"a": 7.863, "b": 19.814, "c": 5.994, "beta": 109.53}, "sites": [["N", "4a", 0.0002, 0.116, -0.0005], ["H", "4a", 0.0063, 0.0771, 0.1142], ["H", "4a", 0.0468, 0.2309, 0.5459], ["H", "4a", 0.1638, 0.2454, 0.9618], ["H", "4a", 0.1844, 0.0745, 0.5814], ["H", "4a", 0.2342, 0.1966, 0.3319], ["H", "4a", 0.2842, 0.0348, 0.0559], ["H", "4a", 0.3046, 0.2033, 0.8302], ["H", "4a", 0.3673, 0.3359, 0.7116], ["H", "4a", 0.3968, 0.0891, 0.9155], ["H", "4a", 0.4471, 0.0992, 0.5287], ["H", "4a", 0.4327, 0.1721, 0.2732], ["H", "4a", 0.4356, 0.2813, 0.5271], ["Cu", "4a", 0.3872, 0.4231, 0.1759], ["C", "4a", 0.177, 0.1998, 0.864], ["C", "4a", 0.186, 0.1372, 0.0174], ["C", "4a", 0.195, 0.3353, 0.3533], ["C", "4a", 0.2663, 0.0764, 0.9317], ["C", "4a", 0.2996, 0.1551, 0.2715], ["C", "4a", 0.3812, 0.3313, 0.5372], ["O", "4a", 0.0299, 0.1947, 0.6481], ["O", "4a", 0.0757, 0.2963, 0.3669], ["O", "4a", 0.1446, 0.0535, 0.706], ["O", "4a", 0.1686, 0.3789, 0.1867], ["O", "4a", 0.32, 0.0985, 0.4245], ["Cl", "4a", 0.2753, 0.4584, 0.8034]], "relaxed_in": "r²SCAN+rVV10", "starting_structure": "a measured one from the Crystallography Open Database"}, "ground_state": {"method": "r²SCAN+rVV10", "program": "our DFT code", "energy_above_hull_meV_per_atom": 194, "magnetic_order": "ferromagnetic", "kind_of_order_is_decided_in_this_method": false}, "notes_on_the_results": {"notes": ["The remaining notes are on the crystal's structure and ground state.", "The magnetic order is undecided, since the lowest states are too close to rank with confidence."]}, "run_times": {"this_property": ["Our DFT code, r²SCAN+rVV10 single point with density of states (52 atoms, 80 k-points, 640-point k-mesh for the density of states, spin-polarised): 8.5 min on 16 vCPUs (AMD EPYC)."]}}